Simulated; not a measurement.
{"formula": "Cs2Am(AsO4)2", "space_group": "I4_1/amd", "property": "relaxed structure and formation energy", "method": {"name": "r²SCAN", "program": "dft", "known_error": "On compounds of Pa to Cm in our tests, with or without rVV10, it missed over 50 measured formation enthalpies by 0.07 to 0.08 eV per atom and 147 volumes by 2.2% on average."}, "notes": ["DFT took every step of the relaxation. No distortion of lower symmetry was looked for, except any that an order of spins or orbitals brings, so the crystal may be unstable against one.", "The values with spin–orbit coupling rest on a further run, with no atom moved and the spins started along c. All the others leave it out. With Pa to Cm we haven't tested the coupling's effect on the formation energy against measurement, and it can differ much between functionals and between programs.", "The hull is built from a list of measured and predicted phases of these elements, in the same method. Most of those were relaxed by a learned potential and then loosely by DFT, which in a few left the potential's cell as it was.", "In our tests the cohesive energies of Th to Cm missed by up to 1 eV per atom.", "The density takes Am's mass number as 243.", "A label such as O1 counts that element's sites, in the structure's order.", "Our list of phases has no other structure of this formula, so none was compared.", "Nearly all the compounds of Am from which the hull is built are copies of like elements' compounds, so a missing competing phase is likelier than usual.", "A partly filled 5f shell has several states in r²SCAN, and a calculation can end in one that is up to 0.1 eV per atom above the lowest, with another gap and another ranking of the magnetic orders. In our tests against measurement, r²SCAN bound trivalent americium too weakly, by about 0.8 eV for each Am atom, and tetravalent by 0.4. So it can make americium divalent where it really isn't.", "The moments on americium are the spins alone, without the orbital moment, which opposes the spin and is usually as large or larger. The real moments on americium, and their order, may be quite different, or they may vanish.", "Americium has no stable isotope, so this crystal is radioactive.", "r²SCAN can choose the wrong magnetic order, or give one to a crystal that really has none."], "values": {"formation_energy_eV_per_atom": -1.966, "energy_above_hull_meV_per_atom": 36, "cohesive_energy_eV_per_atom": 4.44, "band_gap_eV": 0.6, "gap_is_direct": false, "least_direct_gap_eV": 0.65, "density_g_per_cm3": 5.46, "volume_Å3_per_atom": 18.42, "magnetic_order": "ferromagnetic", "kind_of_order_is_decided_in_this_method": true, "net_moment_μB_per_formula_unit": 5.0, "formation_energy_with_spin_orbit_eV_per_atom": -1.997, "band_gap_with_spin_orbit_eV": 0.61, "dimensions_of_bonding": 3, "is_polar": false, "nearest_neighbours_Å": {"As–O": 1.69, "Am–O": 2.31, "Cs–O": 2.98}, "neighbours": {"Cs": "8 O (4 at 2.98 and 4 at 3.42 Å)", "Am": "8 O (4 at 2.31 and 4 at 2.47 Å)", "As": "4 O at 1.69 Å [AsO₄ tetrahedron, angles 99 to 113°]", "O1": "1 As at 1.69 Å, 1 Am at 2.31 Å and 2 Cs at 3.42 Å", "O2": "1 As at 1.69 Å, 1 Am at 2.47 Å and 2 Cs at 2.98 Å"}, "shortest_distances_of_other_pairs_Å": {"Cs–Cs": 3.64}, "lowest_mixture_of_other_formulas": [{"formula": "Cs5As3O10", "space_group": "P2_12_12_1", "share_of_atoms": 0.396, "formation_energy_eV_per_atom": -1.785, "structure_is_by_analogy": true}, {"formula": "Cs2AmAs2O9", "space_group": "Pmmn", "share_of_atoms": 0.308, "formation_energy_eV_per_atom": -1.889, "structure_is_by_analogy": true}, {"formula": "AmAsO4", "space_group": "I4_1/a", "share_of_atoms": 0.264, "formation_energy_eV_per_atom": -2.325, "structure_is_by_analogy": true}, {"formula": "AmO2", "space_group": "Fm-3m", "share_of_atoms": 0.033, "formation_energy_eV_per_atom": -3.092}], "energy_above_that_mixture_meV_per_atom": 36}, "structure": {"origin_choice": 2, "cell": {"a": 7.275, "c": 18.098}, "sites": [["Cs", "8c", 0, 0, 0], ["Am", "4b", 0, 0.25, 0.375], ["As", "8e", 0, 0.25, 0.198], ["O", "16h", 0, 0.0649, 0.6083], ["O", "16h", 0, 0.0734, 0.2585]], "relaxed_in": "r²SCAN", "before_relaxation": {"source": "a guess, made by putting other elements into another crystal's structure, with its cell estimated from like compounds, by learned potentials and a fit to DFT's volumes", "space_group": "I4_1/amd", "origin_choice": 2, "cell": {"a": 7.279, "c": 18.442}, "sites": [["Cs", "8c", 0, 0, 0], ["Am", "4b", 0, 0.25, 0.375], ["As", "8e", 0, 0.25, 0.2009], ["O", "16h", 0, 0.0637, 0.6046], ["O", "16h", 0, 0.072, 0.2603]]}}, "notes_on_the_results": {"notes": ["Through its 8 O, Am shares edges with 2 As, and corners with 4 As. Through its 4 O, As shares an edge with 1 Am, and corners with 2 Am. That count leaves out Cs.", "The formation energy is relative to bcc Cs, distorted double hcp Am (antiferromagnetic in r²SCAN, unlike the real metal), black As (not its usual form) and O₂ molecules.", "The relaxed crystal is itself among the listed phases, one built by analogy with a form of Cs₂ThAs₂O₈.", "The band gap is indirect, from the zone-boundary point k = (0, 0, 1) to a point near k = (0.41, 0.41, 0). Both edges of the gap belong to the majority spin. The least direct gap within one spin lies at a point near k = (0.37, 0, 0.89). r²SCAN puts the filled 5f levels of americium too high and the empty ones too low, so the real gap may be much wider than r²SCAN's, as it was by 1.5 to 2 eV in our tests of three dioxides. Here k is in the reciprocal axes of the conventional cell.", "Spin–orbit coupling changes the gap by at most a third, and on average narrows the direct gaps by under a third of the least one, so the bands are taken not to be inverted by it."]}, "run_times": {"relaxation_and_ground_state": ["r²SCAN single point, 3 runs (26 atoms, 32 k-points, spin-polarised): from 89 s (light settings) to 2.4 min on 4 vCPUs (Intel Xeon), summing to 5.7 min.", "r²SCAN single point, 9 runs (spin-polarised): from 20 s (26 atoms, 4×4×4 k-mesh, light settings) to 3.3 min (52 atoms, 50 k-points) on 16 vCPUs (Intel Xeon), summing to 10 min.", "r²SCAN relaxation (26 atoms, 36 k-points, spin-polarised, 8 steps): 2.2 min on 16 vCPUs (Intel Xeon).", "r²SCAN single point with band energies, 4 runs (26 atoms, spin-polarised): from 36 s (32 k-points, bands at 17 k-points) to 76 s (100 k-points, bands at 12 k-points) on 16 vCPUs (Intel Xeon), summing to 4.2 min.", "r²SCAN+SOC single point with band energies, 2 runs (26 atoms, 32 k-points): 4.8 min (bands at 17 k-points) and 13 min (with a search for the band edges over many further k-points) on 16 vCPUs (Intel Xeon).", "Together these used 9.6 vCPU-hours."]}}